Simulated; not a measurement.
{"formula": "YSc2Pd4In", "space_group": "R-3m", "property": "plasma frequency and Fermi velocity", "method": {"name": "r²SCAN", "program": "The DFT code and BoltzTraP2 26.3.1", "known_error": "In our tests on 28 metals, its plasma frequencies missed the measured ones by 13% in the median and were mostly too high, most of all in the magnets Fe and FeSn, at 1.7 and 2.6 times the measured."}, "notes": ["BoltzTraP2 interpolated the bands from 1030 irreducible k-points. The sums over the Fermi surface are at 300 K, without spin–orbit coupling. The plasma frequency is Drude's, unscreened. All electrons are taken to have one mean free path λ, which isn't calculated. Correlations that make electrons heavier are left out."], "values": {"plasma_frequency_eV": 4.11, "rms_fermi_velocity_1e5_m_per_s": 4.84, "resistivity_times_mean_free_path_1e-16_ohm_m2": 15.1, "lowest_plasma_frequency_eV": 3.96, "highest_plasma_frequency_eV": 4.38, "resistivity_times_mean_free_path_along_best_axis_1e-16_ohm_m2": 13.7, "resistivity_times_mean_free_path_along_worst_axis_1e-16_ohm_m2": 15.9}, "structure": {"cell": {"a": 4.714, "c": 23.155}, "sites": [["Y", "3a", 0, 0, 0], ["Sc", "6c", 0, 0, 0.244], ["Pd", "6c", 0, 0, 0.1237], ["Pd", "6c", 0, 0, 0.3776], ["In", "3b", 0, 0, 0.5]], "relaxed_in": "r²SCAN", "starting_structure": "a calculated one from the Alexandria database"}, "ground_state": {"method": "r²SCAN", "program": "dft", "energy_above_hull_meV_per_atom": 58, "magnetic_order": "none"}, "notes_on_the_results": {"notes": ["The plasma frequency is 3.96 eV in the ab plane and 4.38 along c, with a root mean square of 4.11. On their own k-mesh, these sums have 0.51 states per eV and atom at the Fermi level.", "The resistivity times λ is 15.9 × 10⁻¹⁶ Ω m² in the ab plane and 13.7 along c, with a harmonic mean of 15.1."]}, "run_times": {"this_property": ["r²SCAN single point with band energies, 2 runs (8 atoms, 338 k-points): 15 s (bands at 58 k-points) and 22 s (bands at 144 k-points) on 4 vCPUs (AMD EPYC).", "r²SCAN single point with band energies, 5 runs (8 atoms, 338 k-points): from 10 s (bands at 320 k-points) to 21 s (bands at 1,030 k-points) on 16 vCPUs (AMD EPYC), summing to 75 s.", "BoltzTraP2, band interpolation and Boltzmann transport, 4 runs (8 atoms, 5 bands): from 7 s (58 irreducible k-points) to 15 s (1,030 irreducible k-points) on 4 vCPUs (AMD EPYC), summing to 37 s.", "Together these used 25 vCPU-minutes."]}}